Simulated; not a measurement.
{"formula": "SrCuSi4O10", "space_group": "P4/ncc", "property": "electric field gradients and quadrupole couplings", "method": {"name": "r²SCAN+U (U = 3 eV on Cu)", "program": "dft", "known_error": "In our tests on 74 crystals, none a known magnet or with a U, 83 quadrupole couplings lay typically 10% from the measured ones, but small ones can be far off, and in four salts with nearly degenerate d orbitals Fe's Mössbauer splittings were mostly 1.6 to 3 times too large."}, "notes": ["The gradients are for atoms at rest. Vzz is the tensor's principal value of largest size. A coupling is the size of eQVzz/h, for the isotope's tabulated quadrupole moment Q (Stone, IAEA, INDC(NDS)-0833, 2021). A site's number counts its element's sites in the structure's order.", "The gradients are those of the magnetic state, whose order, uneven filling of the orbitals or slight distortion can give a site a gradient or an asymmetry that the structure's symmetry forbids. Where it makes a site's atoms differ, the largest is given. An NQR line leaves out the hyperfine field of that order, which would split it.", "The remaining notes are on the crystal's structure and ground state.", "In our tests on ten oxides and oxychlorides of divalent Cu, the gap in r²SCAN with a U missed measured ones by 0.4 eV on average, and was from 1.0 too narrow to 0.4 too wide.", "r²SCAN+U can choose the wrong magnetic order, or give one to a crystal that really has none."], "caution": "The crystal's structure or ground state is in some doubt; see the notes after the results.", "values": {"sites": {"Sr": {"Vzz_1e21_V_per_m2": -0.43, "asymmetry": 0.0, "isotope": "87Sr", "quadrupole_coupling_size_MHz": 3.19, "highest_NQR_line_MHz": 0.531}, "Cu": {"Vzz_1e21_V_per_m2": -8.05, "asymmetry": 0.0, "Vzz_axis": "along c", "isotope": "63Cu", "quadrupole_coupling_size_MHz": 42.8, "highest_NQR_line_MHz": 21.4}, "Si": {"Vzz_1e21_V_per_m2": -3.1, "asymmetry": 0.29}, "O1": {"Vzz_1e21_V_per_m2": 9.73, "asymmetry": 0.09, "isotope": "17O", "quadrupole_coupling_size_MHz": 6.02, "highest_NQR_line_MHz": 1.8}, "O2": {"Vzz_1e21_V_per_m2": 8.67, "asymmetry": 0.3, "isotope": "17O", "quadrupole_coupling_size_MHz": 5.37, "highest_NQR_line_MHz": 1.58}, "O3": {"Vzz_1e21_V_per_m2": 5.97, "asymmetry": 0.74, "isotope": "17O", "quadrupole_coupling_size_MHz": 3.69, "highest_NQR_line_MHz": 1.02}}}, "structure": {"origin_choice": 2, "cell": {"a": 7.386, "c": 15.656}, "sites": [["Sr", "4b", 0.75, 0.25, 0], ["Cu", "4c", 0.25, 0.25, 0.0885], ["Si", "16g", 0.0081, 0.0693, 0.3496], ["O", "8f", 0.5342, 0.4658, 0.25], ["O", "16g", -0.001, 0.2131, 0.8695], ["O", "16g", 0.0156, 0.1353, 0.0863]], "relaxed_in": "r²SCAN+U (U = 3 eV on Cu)", "starting_structure": "a measured one from the Crystallography Open Database"}, "ground_state": {"method": "r²SCAN+U", "program": "dft", "energy_above_hull_meV_per_atom": 0, "magnetic_order": "ferromagnetic", "kind_of_order_is_decided_in_this_method": false}, "notes_on_the_results": {"notes": ["By Löwdin's projections, Cu's d orbitals hold 9.23 electrons, and dxy + dx²−y² − (dxz + dyz)/2 − dz² is −0.66, with z along the axis of Vzz. These counts move charge from anions to cations, so they compare only between sites with like neighbours, and to about 0.03 electron. A positive imbalance makes Vzz more positive, but uneven p orbitals, which aren't counted, often outweigh it.", "The remaining notes are on the crystal's structure and ground state.", "The magnetic order is undecided, since the lowest states are too close to rank with confidence.", "The electrons with a U may settle in several states, and this is the lowest that a search found in this cell."]}, "run_times": {"this_property": ["r²SCAN+U single point with electric field gradients (64 atoms, 75 k-points, spin-polarised): 82 s on 16 vCPUs (AMD EPYC).", "r²SCAN+U single point (64 atoms, 75 k-points, spin-polarised): 2.2 min on 16 vCPUs (AMD EPYC).", "Together these used 57 vCPU-minutes."]}}